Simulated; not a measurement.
{"formula": "Nb3Te4", "space_group": "C2/m", "property": "Bader charges", "method": {"name": "r²SCAN, with Bader's analysis of the density", "program": "our DFT code", "known_error": "In our tests on over 100 crystals, our DFT code's and VASP's mean charges of an element differed by 0.01 e in the median, and by about 0.3 e at most, in perchlorates, where our DFT code's match a calculation with all the electrons."}, "notes": ["Sites are numbered by element in the order of the structure's list, and are given only where an element's atoms differ by 0.05 e or more.", "A Bader charge is not an oxidation state: in a salt it's usually smaller, and in an alloy it also counts how the atoms share the space.", "Our own script averages the atoms' charges, and gives any maximum of the density on a bond between two like atoms of a non-metal or metalloid to those atoms.", "Electrons between the atoms, as in an electride, count as an atom's unless the density has a maximum there.", "The values leave out spin–orbit coupling.", "The remaining notes are on the crystal's structure and ground state.", "r²SCAN can give a metal moments that are too large, or that the real one lacks, and can choose the wrong order."], "caution": "The crystal's structure or ground state is in some doubt; see the notes after the results.", "values": {"mean_charges_e": {"Nb": 1.05, "Te": -0.79}, "charges_of_unlike_sites_e": {"Nb1": 1.15, "Nb2": 1.0, "Te1": -0.73, "Te2": -0.85}, "mean_basin_volumes_Å3": {"Nb": 16.6, "Te": 31.1}}, "structure": {"cell": {"a": 15.054, "b": 3.724, "c": 6.865, "beta": 115.15}, "sites": [["Nb", "2a", 0, 0, 0], ["Nb", "4i", 0.2549, 0, 0.3324], ["Te", "4i", 0.1019, 0, 0.4511], ["Te", "4i", 0.3589, 0, 0.0225]], "relaxed_in": "r²SCAN", "starting_structure": "a guess, made by putting other elements into a known structure and scaling its cell"}, "ground_state": {"method": "r²SCAN", "program": "our DFT code", "energy_above_hull_meV_per_atom": 56, "magnetic_order": "antiferromagnetic"}, "notes_on_the_results": {"notes": ["The remaining notes are on the crystal's structure and ground state.", "The crystal lies 56 meV per atom above another structure of this formula, a measured one (COD 2310663) in space group P6_3/m.", "A non-collinear magnetic order, of which none was calculated, is likely to be lower.", "In its magnetic order, a distortion shifts atoms by up to 0.05 Å, which is averaged out in the structure that is given.", "The ground state's bands, in r²SCAN, touch or overlap only slightly, and that functional can close a real gap."]}, "run_times": {"this_property": ["Our DFT code, r²SCAN single point with Bader charges (28 atoms, 160 k-points, spin-polarised): 11 min on 16 vCPUs (AMD EPYC)."]}}